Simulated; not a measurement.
{"formula": "Ba2Cu2UTe5", "space_group": "C2/m", "property": "orbital make-up of the electronic states", "method": {"name": "r²SCAN+rVV10, with Löwdin's projections of the states", "program": "our DFT code", "known_error": "In our tests on 61 crystals, our DFT code and VASP agreed within 0.05 eV on a centre and 1 point on a share nine times in ten, but another choice of orbitals often changes a share by 10 to 60% of itself, and typically moves a centre by 0.1 eV, or by 0.3 for an early metal's d and 0.7 for a metal's p."}, "notes": ["Our DFT code projects the states on free atoms' orbitals, made orthogonal by Löwdin's method, and our own script averages over energy, so counts and shares are approximate.", "The remaining notes are on the crystal's structure and ground state.", "A partly filled 5f shell has several states in r²SCAN, and a calculation can end in one that is up to 0.1 eV per atom above the lowest, with another gap and another ranking of the magnetic orders.", "The ground state's moments on uranium are the spins alone, without the orbital moments that spin–orbit coupling brings. The real moments on uranium, and their order, may be quite different, or they may vanish.", "r²SCAN+rVV10 can choose the wrong magnetic order, or give one to a crystal that really has none."], "caution": "The crystal's structure or ground state is in some doubt; see the notes after the results.", "structure": {"cell": {"a": 14.982, "b": 4.468, "c": 10.327, "beta": 115.81}, "sites": [["Ba", "4i", 0.1748, 0, 0.7019], ["Cu", "4i", 0.4502, 0, 0.715], ["U", "2a", 0, 0, 0], ["Te", "2d", 0, 0.5, 0.5], ["Te", "4i", 0.1488, 0, 0.3146], ["Te", "4i", 0.3788, 0, 0.0627]], "relaxed_in": "r²SCAN+rVV10", "starting_structure": "a calculated one, made by putting other elements into a structure from the Materials Project or the Crystallography Open Database and relaxing it with the learned potential PET-OMat"}, "values": {"filled_shells": null, "shares_of_the_band_edges_percent": null}, "ground_state": {"method": "r²SCAN+rVV10", "program": "our DFT code", "energy_above_hull_meV_per_atom": 0, "magnetic_order": "antiferromagnetic"}, "notes_on_the_results": {"notes": ["A run for this analysis departs from the ground state's: the gap between the same k-points is 0.46 eV in place of 0.29. So one of the two isn't converged, or they are in different states. For that reason its figures, which follow, don't count as the crystal's values. Filled states per atom, of the shells that this analysis covers, with their centre, and in brackets their mean energies around the 10% and the 90% mark: Ba 5p, 6.0 electrons at −13.49 eV (−13.68 to −12.85); Cu 3d, 9.8 electrons at −2.29 eV (−3.31 to −1.08); U 6d, 2.5 electrons at −3.63 eV (−10.78 to −1.20); U 5f, 3.0 electrons at −0.73 eV (−2.10 to −0.35); Te 5s, 1.8 electrons at −10.87 eV (−11.61 to −8.94); Te 5p, 4.9 electrons at −2.49 eV (−4.19 to −0.76). Energies are from the valence-band top, and states are counted down to −12 eV, or −17 for Ba 5p, U 6d, Te 5s and Te 5p. A shell may have gaps between its marks, and a little weight in a distant band can pull either one far out. The d shell of U is wide enough to take in part of its neighbours' states, so its count can be too high. The highest energy at which Ba 5p holds most of the states is −13.27 eV, and the next band begins 1.35 eV above that. In reality the 5f states of U are much changed by spin–orbit coupling and by correlation, which are left out, so their figures are only a rough guide.", "A run for this analysis departs from the ground state's: the gap between the same k-points is 0.46 eV in place of 0.29. So one of the two isn't converged, or they are in different states. For that reason its figures, which follow, don't count as the crystal's values. States within 0.3 eV of the valence-band top: 54% Te 5p, 22% Cu 3d, 13% U 5f, 5% Ba 5d, 3% U 6d, 1% Te 5s and 3% in other orbitals. The highest filled state itself is 59% Te 5p, 19% Cu 3d, 15% U 5f, 2% Ba 5d, 1% Te 5s and 3% in other orbitals. The d shell of Ba is wide enough to take in part of its neighbours' states, so its share can be too high. States within 0.3 eV of the conduction-band bottom: 72% U 5f, 17% Te 5p, 3% Cu 3d, 3% Ba 5d, 2% U 6d and 3% in other orbitals. The lowest empty state itself is 70% U 5f, 20% Te 5p, 3% Cu 3d, 3% Ba 5d, 1% Te 5s and 3% in other orbitals. The analysis covers only Ba 5d, Cu 3d, U 6d, U 5f, Te 5s and Te 5p, so any other shell, such as the s of Ba, Cu and U, counts among the other orbitals, however large its part. In reality the 5f states of U are much changed by spin–orbit coupling and by correlation, which are left out, so their figures are only a rough guide.", "The remaining notes are on the crystal's structure and ground state.", "The ground state's band edges weren't searched for again with spin–orbit coupling, so its gap with that may be too wide.", "In r²SCAN+rVV10, a gap as narrow as this crystal's is often half the real one, or less."]}, "run_times": {"this_property": ["Our DFT code, r²SCAN+rVV10 single point with density of states, 4 runs (20 atoms, 336-point k-mesh for the density of states, spin-polarised): from 5.5 min to 18 min (both of those: 4×4×4 k-mesh) on 16 vCPUs, summing to 42 min.", "Of these, the runs added for the analysis of the shells (methods run: r²SCAN+rVV10) used 7.1 vCPU-hours.", "Of these, the runs added for the analysis of the band edges (methods run: r²SCAN+rVV10) used 4.1 vCPU-hours.", "A calculation may also rest on runs that weren't added for it."]}}